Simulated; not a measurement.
{"material": "amorphous Si₇₈Mg₁₄Ge₈ oxide", "family": "silicate glasses and oxynitrides", "design": {"base": "Si", "second": "Mg", "second_percent": 14, "third": "Ge", "third_percent": 8, "fourth": null, "fourth_percent": 0, "nitrogen": 0}, "nominal_atomic_percent": {"Ge": 2.8, "Mg": 4.9, "O": 65.03, "Si": 27.27}, "method": "The learned potential PET-MAD-S 1.6 cooled 6 melts of about 100 atoms (starting temperature 3700 to 4400 K) at 82 to 96 K/ps, with its pressure corrected to DFT's, to 45% of their starting temperature, and then to 300 K in a few ps. r²SCAN+rVV10 then relaxed each glass's atoms and volume at 0 K. Springs kept the hot anions from pairing. So fast a quench leaves more disorder than a real glass has, and the composition may really crystallise or unmix. VASP then calculated the cells in r²SCAN+rVV10 at one k-point, without spin. A cell counts as relaxed if no force is over 0.15 eV/Å. A learned potential proposes how the ions follow a strain or a field, and directions in which it slides are pinned. That can leave one cell's modulus a fifth too high. The moduli are Voigt's averages, an upper bound. Neighbours are counted within 1.32 times the cation's usual distance to its three nearest anions, and their means are over the cations. The mean bond length averages each kind of bond's median. The formation energy is from the elements' crystals and molecules, whose runs had their own cutoff and k-meshes, with no correction. The electrons' responses are plain r²SCAN's. The spectrum is of independent electrons on a finer mesh, with the empty bands raised by HSE06's shift. Tauc's line is fitted where α is 30,000 to 200,000 per cm, and no gap is given where it ends well below the cells' lowest transitions. The index is at 633 nm, from ε∞ in a finite field, with that spectrum's dispersion.", "check_against_measurements": {"summary": "Against measurements on dense films and bulk glasses of oxides and oxynitrides, this method's mean error, and its root-mean-square error in a change, were: density 1% low and 5% (45 cases); Young's modulus 18% low and 21% (29 cases); index 1% high and 3% (34 cases); dielectric constant κ 3% low and 37% (76 cases); Tauc gap 13% low and 23% (31 cases, and 1 with no value). Over amorphous materials of all sorts, they were 1% high and 2% for 50 bond lengths, and 1% high and 13% for 53 coordination numbers. No formation energy or thermal conductivity was compared.", "properties": {"density": {"bar": "met", "least_change_taken_as_resolved": "12%"}, "Young's modulus": {"bar": "missed, with an error in a change of 21% (23% among films), against a bar of 11% and 64% for predicting no change", "least_change_taken_as_resolved": "26%"}, "refractive index": {"bar": "missed, with an error in a change of 4.1% among films, against a bar of 3.5% and 19% for predicting no change", "least_change_taken_as_resolved": "7%"}, "dielectric constant κ": {"bar": "missed, with an error in a change of 37% (45% among films), against a bar of 15% and 90% for predicting no change", "least_change_taken_as_resolved": "57%"}, "Tauc gap": {"bar": "missed, with an error in a change of 23%, against a bar of 9% and 39% for predicting no change", "least_change_taken_as_resolved": "26%"}, "mean bond length": {"bar": "missed, with an error in a change of 2.7% among films, against a bar of 2% and 22% for predicting no change", "least_change_taken_as_resolved": "4%"}, "mean coordination number": {"bar": "missed, with an error in a change of 13% (15% among films), against a bar of 10% and 69% for predicting no change", "least_change_taken_as_resolved": "17%"}}}, "density_g_per_cm3": {"mean": 2.469, "standard_error": 0.042, "cells": 6}, "youngs_modulus_gpa": {"mean": 66.515, "standard_error": 2.66, "cells": 6}, "refractive_index": {"mean": 1.51, "standard_error": 0.01, "cells": 4}, "static_dielectric_constant": {"mean": 4.826, "standard_error": 0.149, "cells": 4}, "tauc_gap_ev": {"mean": 5.795, "standard_error": 0.192, "cells": 4}, "mean_coordination": {"mean": 4.057, "standard_error": 0.015, "cells": 6}, "mean_bond_length_angstrom": {"mean": 1.691, "standard_error": 0.003, "cells": 6}, "formation_energy_ev_per_atom": {"mean": -2.849, "standard_error": 0.007, "cells": 6}, "reuss_lower_bound_on_youngs_modulus_gpa": 56.482, "neighbours": {"Ge": {"O": {"number": 4.059, "median_distance_angstrom": 1.754}}, "Mg": {"O": {"number": 4.379, "median_distance_angstrom": 2.016}}, "O": {"Ge": {"number": 0.177, "median_distance_angstrom": 1.754}, "Mg": {"number": 0.326, "median_distance_angstrom": 2.016}, "Si": {"number": 1.676, "median_distance_angstrom": 1.621}}, "Si": {"O": {"number": 4.0, "median_distance_angstrom": 1.621}}}, "spectrum": {"note": "Near and below the gap it includes the defect states that so fast a quench leaves.", "photon_energy_ev": [4.8, 5.3, 5.8, 6.3, 6.8, 7.3, 7.8, 8.3, 8.8], "epsilon_2": [0.0, 0.004, 0.022, 0.059, 0.08, 0.176, 0.284, 0.401, 0.534]}, "notes_on_the_results": {"remarks": ["HSE06's highest filled and lowest empty levels at Γ, which may be a defect's, lie 5.48, 5.17, 5.63, 5.29 eV apart in the cells. It puts the six levels on each side of the gap 1.21 eV further apart, on average, than r²SCAN does.", "Tauc's line is fitted to the cells' mean r²SCAN spectrum of independent electrons, raised by that much, where α is 30,000 to 200,000 cm⁻¹. α first reaches 10,000 cm⁻¹ at 6.25 eV and 100,000 cm⁻¹ at 8.35 eV.", "The cells' own indices are 1.508, 1.486, 1.507, 1.537, and those cells' mean density is 2.478 g/cm³."]}, "run_times": ["melt and quench on the learned potential PET-MAD-S 1.6 (with VASP's single points, to correct its pressure), 6 runs (98 to 100 atoms): 7,437 to 9,885 s each on 4 vCPUs (AMD EPYC).", "r²SCAN+rVV10 relaxation in VASP, 6 runs (98 to 100 atoms): 530 to 1,131 s each on 16 vCPUs (AMD EPYC, Intel Xeon).", "r²SCAN response to a field in VASP, 4 runs (100 atoms): 936 to 1,925 s each on 16 vCPUs (AMD EPYC).", "r²SCAN response to a field in VASP (again, by damped steps, as the Born charges had missed their sum rule), 4 runs (100 atoms): 2,071 to 2,993 s each on 16 vCPUs (AMD EPYC).", "r²SCAN+rVV10 force constants in VASP, 4 runs (100 atoms): 1,185 to 1,568 s each on 16 vCPUs (AMD EPYC).", "r²SCAN+rVV10 elastic constants in VASP, 6 runs (98 to 100 atoms): 1,250 to 2,154 s each on 16 vCPUs (AMD EPYC, Intel Xeon).", "HSE06 levels in VASP, 4 runs (100 atoms): 161 to 259 s each on 16 vCPUs (AMD EPYC, Intel Xeon).", "r²SCAN optical spectrum in VASP, 4 runs (100 atoms): 429 to 936 s each on 16 vCPUs (AMD EPYC)."]}